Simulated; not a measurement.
{"formula": "Ti6CBi", "space_group": "R-3m", "property": "Bader charges", "method": {"name": "r²SCAN, with Bader's analysis of the density", "program": "our DFT code", "known_error": "In our tests on over 100 crystals, our DFT code's and VASP's mean charges of an element differed by 0.01 e in the median, and by about 0.3 e at most, in perchlorates, where our DFT code's match a calculation with all the electrons."}, "notes": ["A Bader charge is not an oxidation state: in a salt it's usually smaller, and in an alloy it also counts how the atoms share the space.", "Our own script averages the atoms' charges, and gives any maximum of the density on a bond between two like atoms of a non-metal or metalloid to those atoms.", "Electrons between the atoms, as in an electride, count as an atom's unless the density has a maximum there.", "The values leave out spin–orbit coupling."], "structure": {"cell": {"a": 8.172, "c": 6.972}, "sites": [["Ti", "18h", 0.1284, 0.8716, 0.1461], ["C", "3a", 0, 0, 0], ["Bi", "3b", 0, 0, 0.5]], "relaxed_in": "r²SCAN", "starting_structure": "a calculated one from the Alexandria database"}, "values": {"mean_charges_e": {"Ti": 0.65, "C": -2.38, "Bi": -1.53}, "mean_basin_volumes_Å3": {"Ti": 15.0, "C": 14.6, "Bi": 29.8}}, "ground_state": {"method": "r²SCAN", "program": "our DFT code", "energy_above_hull_meV_per_atom": 54, "magnetic_order": "none"}, "run_times": {"this_property": ["Our DFT code, r²SCAN single point with Bader charges (8 atoms, 800 k-points): 30 s on 4 vCPUs (AMD EPYC)."]}}